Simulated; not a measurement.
{"formula": "MgAuZn3", "space_group": "P2_1/m", "property": "orbital make-up of the electronic states", "method": {"name": "r²SCAN, with Löwdin's projections of the states", "program": "our DFT code", "known_error": "In our tests on 61 crystals, our DFT code and VASP agreed within 0.05 eV on a centre and 1 point on a share nine times in ten, but another choice of orbitals often changes a share by 10 to 60% of itself, and typically moves a centre by 0.1 eV, or by 0.3 for an early metal's d and 0.7 for a metal's p."}, "notes": ["Our DFT code projects the states on free atoms' orbitals, made orthogonal by Löwdin's method, and our own script averages over energy, so counts and shares are approximate.", "A shell's centre is the mean energy of the middle 80% of its filled states, over all its element's atoms, and its marks are the means around their 10% and 90% points. Its count includes its share of the bonds, so a formally empty shell has one too.", "In our tests against measurement (in arXiv:1505.05245 and arXiv:2007.11150), r²SCAN put the d states of Zn and Cd 1.6 to 3.2 eV too high.", "Energies are from the Fermi level, and states are counted down to −12 eV, or −17 for Zn 3d. A shell may have gaps between its marks, so its centre is a mean and needn't be a level. Weight in a distant band can pull a mark far out, and the centre too.", "Densities of states are of both spins, and are converged to about 5%, except beside narrow peaks and in dips. Those at the Fermi level are averaged over about 0.1 eV, so beside a steep edge they take in its tail.", "These states are calculated without spin–orbit coupling, which would split Au 5d."], "caution": "Some of these results are doubtful; see the notes after them.", "values": {"filled_shells": {"Au 5d": {"electrons_per_atom": 9.8, "centre_eV": -5.35, "lower_mark_eV": -6.9, "upper_mark_eV": -4.2}, "Zn 3d": {"electrons_per_atom": 10.0, "centre_eV": -7.69, "lower_mark_eV": -8.2, "upper_mark_eV": -7.1}}, "states_at_the_fermi_level_per_eV_per_atom": 0.32, "mean_states_per_eV_per_atom_in_ranges_from_the_fermi_level": {"−1.5 to 0 eV": 0.29, "−0.3 to 0 eV": 0.32, "0 to 0.3 eV": 0.3, "0 to 1.5 eV": 0.25}, "shares_at_the_fermi_level_percent": {"Au 5d": 2, "Zn 3d": 1, "the rest": 96}, "states_at_the_fermi_level_per_eV_per_atom_of_its_element": {"Au 5d": 0.037, "Zn 3d": 0.007}}, "structure": {"cell": {"a": 4.936, "b": 5.177, "c": 6.919, "beta": 110.32}, "sites": [["Mg", "2e", 0.0741, 0.25, 0.3522], ["Au", "2e", 0.6801, 0.25, 0.537], ["Zn", "2e", 0.068, 0.25, 0.9032], ["Zn", "4f", 0.4816, 0.502, 0.1804]], "relaxed_in": "r²SCAN", "starting_structure": "a calculated one from the Alexandria database"}, "ground_state": {"method": "r²SCAN", "program": "our DFT code", "energy_above_hull_meV_per_atom": 45, "magnetic_order": "none"}, "notes_on_the_results": {"notes": ["Within 1.5 eV of the Fermi level the density of states, per eV and atom and averaged over about 0.1 eV, is highest (0.32) at the Fermi level. Within 1.5 eV of the Fermi level it is lowest (0.20) at +1.15 eV.", "The rest of the states lies in shells that aren't named, such as most elements' outer s, or in no orbital, as between the atoms. At the Fermi level it is so large that the named shells are a poor description. Most metals' empty p shells aren't projected on, so their neighbours' counts and shares take in part of that weight."]}, "run_times": {"this_property": ["Our DFT code, r²SCAN single point with density of states (10 atoms, 336 k-points, 1,820-point k-mesh for the density of states): 40 s on 16 vCPUs (AMD EPYC)."]}}